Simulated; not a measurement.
{"material": "amorphous Sn₄₇Zr₂₄Al₁₇In₁₂ oxide", "family": "amorphous oxide semiconductors", "design": {"base": "Sn", "second": "In", "second_percent": 12, "third": "Al", "third_percent": 17, "fourth": "Zr", "fourth_percent": 24}, "nominal_atomic_percent": {"Al": 5.95, "In": 4.2, "O": 64.97, "Sn": 16.46, "Zr": 8.41}, "method": "The learned potential PET-MAD-S 1.6 cooled 6 melts of about 98 atoms (starting temperature 3700 to 4200 K) at 81 to 92 K/ps, with its pressure corrected to DFT's, to 45% of their starting temperature, and then to 300 K in a few ps. r²SCAN+rVV10 then relaxed each glass's atoms and volume at 0 K. Springs kept the hot anions from pairing. So fast a quench leaves more disorder than a real glass has, and the composition may really crystallise or unmix. VASP then calculated the cells in r²SCAN+rVV10 at one k-point, without spin. A cell counts as relaxed if no force is over 0.15 eV/Å. A learned potential proposes how the ions follow a strain or a field, and directions in which it slides are pinned. That can leave one cell's modulus a fifth too high. The moduli are Voigt's averages, an upper bound. Neighbours are counted within 1.32 times the cation's usual distance to its three nearest anions, and their means are over the cations. The mean bond length averages each kind of bond's median. The formation energy is from the elements' crystals and molecules, whose runs had their own cutoff and k-meshes, with no correction. The electrons' responses are plain r²SCAN's. The spectrum is of independent electrons on a finer mesh, with the empty bands raised by HSE06's shift. Tauc's line is fitted where α is 30,000 to 200,000 per cm, and no gap is given where it ends well below the cells' lowest transitions. The index is at 633 nm, from ε∞ in a finite field, with that spectrum's dispersion.", "check_against_measurements": {"summary": "Against measurements on dense films and bulk glasses of oxides and oxynitrides, this method's mean error, and its root-mean-square error in a change, were: density 1% low and 5% (45 cases); Young's modulus 18% low and 21% (29 cases); index 1% high and 3% (34 cases); dielectric constant κ 3% low and 37% (76 cases); Tauc gap 13% low and 23% (31 cases, and 1 with no value). Over amorphous materials of all sorts, they were 1% high and 2% for 50 bond lengths, and 1% high and 13% for 53 coordination numbers. No formation energy or thermal conductivity was compared.", "properties": {"density": {"bar": "met", "least_change_taken_as_resolved": "12%"}, "Young's modulus": {"bar": "missed, with an error in a change of 21% (23% among films), against a bar of 11% and 64% for predicting no change", "least_change_taken_as_resolved": "26%"}, "refractive index": {"bar": "missed, with an error in a change of 4.1% among films, against a bar of 3.5% and 19% for predicting no change", "least_change_taken_as_resolved": "7%"}, "dielectric constant κ": {"bar": "missed, with an error in a change of 37% (45% among films), against a bar of 15% and 90% for predicting no change", "least_change_taken_as_resolved": "57%"}, "mean bond length": {"bar": "missed, with an error in a change of 2.7% among films, against a bar of 2% and 22% for predicting no change", "least_change_taken_as_resolved": "4%"}, "mean coordination number": {"bar": "missed, with an error in a change of 13% (15% among films), against a bar of 10% and 69% for predicting no change", "least_change_taken_as_resolved": "17%"}}}, "density_g_per_cm3": {"mean": 5.867, "standard_error": 0.048, "cells": 6}, "youngs_modulus_gpa": {"mean": 130.663, "standard_error": 5.249, "cells": 6}, "refractive_index": {"mean": 2.028, "standard_error": 0.011, "cells": 4}, "static_dielectric_constant": {"mean": 15.659, "standard_error": 0.811, "cells": 4}, "tauc_gap_ev": {"mean": 3.402, "standard_error": 0.072, "cells": 4}, "mean_coordination": {"mean": 5.802, "standard_error": 0.039, "cells": 6}, "mean_bond_length_angstrom": {"mean": 2.061, "standard_error": 0.003, "cells": 6}, "formation_energy_ev_per_atom": {"mean": -2.447, "standard_error": 0.009, "cells": 6}, "reuss_lower_bound_on_youngs_modulus_gpa": 120.814, "neighbours": {"Al": {"O": {"number": 4.629, "median_distance_angstrom": 1.814}}, "In": {"O": {"number": 6.0, "median_distance_angstrom": 2.176}}, "O": {"Al": {"number": 0.422, "median_distance_angstrom": 1.814}, "In": {"number": 0.391, "median_distance_angstrom": 2.176}, "Sn": {"number": 1.471, "median_distance_angstrom": 2.059}, "Zr": {"number": 0.844, "median_distance_angstrom": 2.135}}, "Sn": {"O": {"number": 5.825, "median_distance_angstrom": 2.059}}, "Zr": {"O": {"number": 6.48, "median_distance_angstrom": 2.135}}}, "spectrum": {"note": "Near and below the gap it includes the defect states that so fast a quench leaves.", "photon_energy_ev": [2.4, 2.9, 3.4, 3.9, 4.4, 4.9, 5.4, 5.9, 6.4], "epsilon_2": [0.0, 0.0, 0.015, 0.138, 0.422, 0.793, 1.139, 1.637, 2.209]}, "notes_on_the_results": {"remarks": ["HSE06's highest filled and lowest empty levels at Γ, which may be a defect's, lie 3.22, 3.48, 3.25, 3.23 eV apart in the cells. It puts the six levels on each side of the gap 1.13 eV further apart, on average, than r²SCAN does.", "Tauc's line is fitted to the cells' mean r²SCAN spectrum of independent electrons, raised by that much, where α is 30,000 to 200,000 cm⁻¹. α first reaches 10,000 cm⁻¹ at 3.85 eV and 100,000 cm⁻¹ at 5.05 eV.", "The cells' own indices are 2.060, 2.019, 2.025, 2.009, and those cells' mean density is 5.864 g/cm³."]}, "run_times": ["melt and quench on the learned potential PET-MAD-S 1.6 (with VASP's single points, to correct its pressure), 6 runs (97 to 103 atoms): 3,442 to 7,509 s each on 16 vCPUs (AMD EPYC).", "r²SCAN+rVV10 relaxation in VASP, 6 runs (97 to 103 atoms): 413 to 1,153 s each on 16 vCPUs (AMD EPYC, Intel Xeon).", "r²SCAN response to a field in VASP, 4 runs (97 to 103 atoms): 1,999 to 2,816 s each on 16 vCPUs (AMD EPYC).", "r²SCAN+rVV10 force constants in VASP, 4 runs (97 to 103 atoms): 712 to 1,383 s each on 16 vCPUs (AMD EPYC).", "r²SCAN+rVV10 elastic constants in VASP, 6 runs (97 to 103 atoms): 1,151 to 2,461 s each on 16 vCPUs (AMD EPYC).", "HSE06 levels in VASP, 4 runs (97 to 103 atoms): 211 to 371 s each on 16 vCPUs (AMD EPYC).", "r²SCAN optical spectrum in VASP, 4 runs (97 to 103 atoms): 1,381 to 2,105 s each on 16 vCPUs (AMD EPYC, Intel Xeon)."]}